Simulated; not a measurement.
{"formula": "LaScS3", "space_group": "Pnma", "property": "band gap", "method": {"name": "HSE06, without phonons or spin–orbit coupling, but for the values that name the coupling", "program": "dft", "known_error": "In our tests on 150 semiconductors to which it gave 1 to 4 eV, HSE06 missed the measured gap by 0.3 eV on average, and was up to about 1 eV too narrow in ionic ones."}, "structure": {"cell": {"a": 7.205, "b": 9.639, "c": 6.588}, "sites": [["La", "4c", 0.0929, 0.25, 0.4677], ["Sc", "4a", 0, 0, 0], ["S", "4c", 0.468, 0.25, 0.6172], ["S", "8d", 0.1897, 0.558, 0.6825]], "relaxed_in": "r²SCAN", "starting_structure": "a calculated one from the Materials Project"}, "values": {"band_gap_eV": 2.79, "gap_type": "direct", "valence_top_at": "Γ", "conduction_bottom_at": "Γ", "least_direct_gap_eV": 2.79, "band_gap_with_spin_orbit_eV": 2.78}, "ground_state": {"method": "r²SCAN", "program": "dft", "energy_above_hull_meV_per_atom": 0, "band_gap_eV": 2.06, "magnetic_order": "none"}, "notes_on_the_results": {"notes": ["The gap with spin–orbit coupling is HSE06's, less the 0.01 eV that the coupling takes from the gap in r²SCAN on this structure."]}, "run_times": {"this_property": ["HSE06 single point with band energies (20 atoms, 24 k-points, bands at 3 k-points): 34 s on 16 vCPUs (AMD EPYC).", "r²SCAN+SOC single point with band energies (20 atoms, 24 k-points, with a search for the band edges over many further k-points): 23 s on 16 vCPUs (AMD EPYC).", "Together these used 15 vCPU-minutes.", "Of these, the runs added for a study of the band edges with spin–orbit coupling (methods run: r²SCAN+SOC) used 6.1 vCPU-minutes.", "A calculation may also rest on runs that weren't added for it."]}}